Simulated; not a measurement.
{"material": "amorphous SiO₂/largely crystalline HfO₂ with an oxide layer of 75% Sc and 25% In", "family": "dipole layers between amorphous silica and largely crystalline hafnia", "design": {"dopant": "Sc", "codopant": "In", "share": 25}, "added_cations_1e14_per_cm2": {"In": 1.81, "Sc": 5.44}, "method": "Learned potentials made this structure. NEP89 quenched the two films, and PET-MAD relaxed them, and then, with every mass set to 25 u, melted the middle of the stack at 5000 K, held it at 3200 K for 4.5 ps, cooled it to 1400 K in 9 ps and then to 100 K, and relaxed it. r²SCAN at 500 eV (PAW, Γ point, dipole correction) then relaxed it for up to 12 steps, towards 0.12 eV/Å. Atoms tagged 0 stayed where the potentials put them, and those tagged 2 moved as one body. The undoped stacks' and crystalline oxides' values were calculated beforehand in the DFT code, with the same PAW files. A threshold shift is the vacuum step of a blank, which is the same stack with a layer of HfO₂, less this stack's.", "check_against_measurements": "This method missed its check: for six elements, differences between mean shifts were 0.32 V off, where 0.25 was allowed and predicting no change gives 0.44. That supports a large change's direction, and not its size. The other quantities are unchecked. No measured shift was compared for In. Measured with Sc alone, in other stacks: −0.05 V for a whole film of its oxide, with fixed charge taken out (Adachi et al., ECS Transactions 11(4), 157, 2007).", "limits": "There is no silicon channel, gate metal or fixed charge, and the layer was put at the interface by hand. The potentials have no explicit long-range electrostatics. PET-MAD's energies favour large dipoles more than r²SCAN's do, so it probably exaggerates differences between layers. The slab's free faces can set its gap. The melt's height is fixed by an assumed volume for each oxide, which the added thickness mostly repeats.", "note": "This is one small glass. Its step scatters from glass to glass by 0.6 to 1.2 V, depending on the layer, so only the mean of many is a prediction. A state's shares are as the DFT code divides it among the atoms, and another division would give other shares.", "zero_of_the_shifts": "The blank only adds HfO₂ to HfO₂, which should shift nothing, yet its vacuum step lies 0.26 ± 0.05 V from that of the stack with no layer, for an unknown cause. So the zero of these shifts is unsure by about that much, and those from the blank were mostly more negative than the measured ones. This layer's mean shift is negative from the blank and positive from the stack with no layer, so the calculation doesn't show which way it moves a threshold.", "threshold_shift_of_all_cells_V": {"mean": -0.006, "standard_error": 0.071, "cells": 124, "mean_from_the_stack_with_no_layer": 0.261}, "r2SCAN": {"vacuum_step_hafnia_less_silica_eV": -1.101, "slab_gap_eV": 4.168, "highest_filled_state_shares": {"O": 0.95, "Si": 0.0, "Hf": 0.03, "Sc": 0.01, "In": 0.01}, "lowest_empty_state_shares": {"O": 0.53, "Si": 0.02, "Hf": 0.16, "Sc": 0.13, "In": 0.15}, "threshold_shift_V": -0.295, "largest_force_left_eV_per_angstrom": 0.059, "dopants": {"In": {"effective_coordination_number": 4.81, "oxygen_bond_angstrom": 2.11, "share_of_its_oxygens_on_Si": 0.4, "share_of_its_oxygens_on_Hf": 0.5}, "Sc": {"effective_coordination_number": 4.55, "oxygen_bond_angstrom": 2.044, "share_of_its_oxygens_on_Si": 0.37, "share_of_its_oxygens_on_Hf": 0.67}}, "Si_O_Si_bridges": 40, "oxygens_on_one_Si": 16, "O_O_bonds": 0}, "structure_from_the_learned_potentials": {"cell_angstrom": [10.5, 10.5, 29.0], "elements": "O O Si O Si O O O O O Si Si O O O O O O O Si O O Si O O O O O Si O O O O Si O Si O Si O O Si O O O Si O O O Si O Si Si Si Si Si O O O O O O O O O Si Si Si Si O Si O Si O O O Hf O O O O O O O Hf Hf O O O O O Hf Hf O O O O O O Hf Hf O O Hf O Hf O O Hf Hf O Hf Hf O O Hf O Hf O O Hf O O O O O O Hf O Hf O O Hf O O O Hf O Hf Hf O O Hf Hf O Sc Sc O O O O O O O O O O Sc O Sc O In In Sc Sc", "tags": "11101100100001111100010011001010101110101001101101000000001100000111111121221212111222211121221111211111122112211222122221212222112211121122211211111111111111111111", "positions_angstrom": [[4.496, 4.406, 11.222], [10.167, 4.366, 9.602], [1.387, 0.693, 9.467], [2.556, 7.418, 8.831], [2.126, 2.002, 12.203], [8.436, 1.326, 14.036], [2.048, 0.667, 8.004], [3.734, 3.728, 6.07], [1.392, 9.642, 9.909], [0.396, 8.59, 7.786], [4.088, 7.032, 8.481], [5.14, 9.681, 6.952], [4.251, 5.845, 7.393], [1.612, 8.467, 12.573], [4.232, 8.843, 14.809], [8.811, 4.792, 12.039], [0.563, 7.307, 10.342], [0.369, 6.133, 12.723], [7.866, 5.01, 7.681], [4.957, 4.532, 6.755], [5.914, 10.472, 8.153], [8.178, 0.028, 9.513], [1.022, 4.642, 8.644], [4.654, 8.32, 7.691], [6.664, 3.147, 12.968], [6.355, 8.954, 10.295], [7.579, 8.41, 7.982], [7.849, 2.363, 8.421], [7.353, 1.774, 18.938], [9.134, 9.117, 5.91], [0.829, 1.32, 12.788], [1.551, 3.405, 7.732], [7.404, 4.349, 10.051], [1.189, 8.236, 9.134], [5.808, 1.184, 14.458], [1.287, 7.097, 11.83], [10.004, 10.031, 17.712], [7.139, 3.821, 8.501], [4.546, 8.592, 12.153], [9.204, 5.132, 5.538], [2.936, 4.742, 11.17], [6.347, 9.361, 5.876], [3.873, 10.435, 6.278], [2.259, 4.808, 9.668], [9.56, 5.485, 13.352], [7.524, 7.031, 5.795], [8.617, 6.67, 13.914], [10.403, 1.281, 9.147], [2.306, 0.413, 6.42], [2.255, 1.454, 10.636], [7.704, 5.474, 6.133], [7.001, 9.549, 8.976], [0.225, 5.644, 5.926], [2.143, 3.384, 6.19], [7.676, 8.526, 6.356], [5.615, 3.677, 7.972], [6.231, 4.824, 5.726], [2.024, 1.841, 5.687], [4.86, 6.873, 9.873], [8.877, 2.395, 10.816], [0.423, 7.21, 5.47], [0.58, 5.734, 7.52], [1.295, 9.807, 5.755], [1.266, 4.502, 5.361], [0.193, 8.676, 6.195], [5.464, 7.847, 11.038], [8.951, 4.008, 10.641], [8.83, 1.493, 9.455], [9.825, 4.402, 14.499], [7.138, 2.186, 14.138], [4.44, 3.428, 15.066], [4.274, 1.901, 14.675], [9.116, 6.839, 21.804], [2.162, 3.609, 12.08], [7.366, 9.592, 23.578], [5.619, 8.303, 23.198], [2.06, 10.459, 17.879], [2.121, 4.319, 21.614], [5.959, 2.237, 18.198], [3.87, 1.909, 23.636], [7.429, 0.32, 19.673], [3.945, 2.855, 19.627], [0.245, 7.175, 16.186], [9.122, 3.06, 23.202], [0.368, 0.475, 22.103], [5.624, 4.311, 21.617], [0.372, 1.909, 23.631], [3.824, 0.169, 19.902], [0.303, 2.82, 19.648], [7.292, 3.169, 15.52], [9.117, 8.304, 23.196], [9.187, 9.169, 19.401], [3.864, 9.593, 23.572], [7.368, 7.151, 23.624], [7.356, 5.383, 19.794], [2.116, 5.342, 18.075], [0.356, 8.037, 19.616], [3.918, 1.046, 16.009], [7.368, 5.72, 22.098], [0.913, 9.106, 16.426], [5.281, 10.244, 17.796], [9.635, 4.798, 17.71], [5.504, 9.164, 19.465], [2.126, 7.888, 17.817], [2.054, 9.259, 19.538], [3.865, 7.153, 23.624], [3.868, 4.348, 23.57], [5.564, 3.995, 19.534], [8.706, 7.629, 15.628], [0.364, 9.594, 23.568], [3.866, 5.722, 22.098], [9.197, 3.997, 19.558], [10.497, 1.929, 16.201], [7.372, 1.907, 23.639], [3.869, 0.475, 22.11], [0.37, 4.35, 23.565], [5.936, 4.668, 15.78], [5.622, 9.562, 21.619], [2.119, 6.842, 21.8], [5.622, 3.057, 23.204], [2.121, 1.589, 21.816], [0.369, 0.144, 19.982], [5.618, 6.835, 21.808], [3.754, 8.095, 19.811], [2.116, 9.565, 21.614], [9.12, 4.314, 21.614], [2.121, 3.061, 23.2], [5.621, 1.586, 21.822], [3.852, 1.341, 18.166], [5.208, 5.026, 17.709], [9.119, 1.59, 21.818], [7.37, 0.472, 22.111], [0.201, 5.42, 19.973], [8.725, 2.214, 18.153], [4.016, 5.436, 19.989], [2.117, 8.305, 23.193], [6.94, 8.667, 15.263], [3.74, 6.597, 18.388], [0.367, 5.724, 22.092], [7.373, 4.348, 23.572], [9.112, 9.565, 21.617], [0.428, 1.395, 18.161], [0.398, 6.459, 18.155], [0.369, 7.154, 23.62], [2.947, 9.542, 13.404], [7.185, 6.697, 18.294], [7.319, 8.297, 19.688], [7.402, 6.004, 16.354], [5.608, 5.651, 14.118], [1.71, 10.055, 14.933], [2.162, 2.45, 17.969], [7.36, 2.927, 20.094], [6.411, 6.88, 11.935], [5.435, 7.648, 17.983], [9.713, 9.323, 15.217], [8.943, 7.615, 17.894], [9.295, 3.518, 16.127], [2.673, 6.237, 11.732], [2.114, 3.863, 19.495], [3.385, 1.473, 13.29], [5.728, 7.675, 13.836], [10.331, 0.706, 14.438], [6.165, 4.81, 12.096], [5.469, 9.975, 15.838]]}, "structure_after_r2SCAN": {"cell_angstrom": [10.5, 10.5, 29.0], "elements": "O O Si O Si O O O O O Si Si O O O O O O O Si O O Si O O O O O Si O O O O Si O Si O Si O O Si O O O Si O O O Si O Si Si Si Si Si O O O O O O O O O Si Si Si Si O Si O Si O O O Hf O O O O O O O Hf Hf O O O O O Hf Hf O O O O O O Hf Hf O O Hf O Hf O O Hf Hf O Hf Hf O O Hf O Hf O O Hf O O O O O O Hf O Hf O O Hf O O O Hf O Hf Hf O O Hf Hf O Sc Sc O O O O O O O O O O Sc O Sc O In In Sc Sc", "tags": "11101100100001111100010011001010101110101001101101000000001100000111111121221212111222211121221111211111122112211222122221212222112211121122211211111111111111111111", "positions_angstrom": [[4.441, 4.392, 11.147], [10.164, 4.335, 9.588], [1.33, 0.682, 9.427], [2.556, 7.418, 8.831], [1.95, 1.998, 12.131], [8.217, 1.196, 13.913], [2.048, 0.667, 8.004], [3.734, 3.728, 6.07], [1.356, 9.642, 9.909], [0.396, 8.59, 7.786], [4.088, 7.032, 8.481], [5.14, 9.681, 6.952], [4.251, 5.845, 7.393], [1.469, 8.451, 12.46], [4.004, 8.687, 14.716], [8.765, 4.721, 11.999], [0.522, 7.26, 10.282], [0.268, 6.118, 12.714], [7.866, 5.01, 7.681], [4.957, 4.532, 6.755], [5.914, 10.472, 8.153], [8.174, 0.014, 9.525], [1.022, 4.642, 8.644], [4.654, 8.32, 7.691], [6.5, 3.027, 12.781], [6.345, 8.95, 10.288], [7.579, 8.41, 7.982], [7.849, 2.363, 8.421], [7.015, 1.502, 18.71], [9.134, 9.117, 5.91], [0.591, 1.411, 12.67], [1.551, 3.405, 7.732], [7.393, 4.332, 10.039], [1.189, 8.236, 9.134], [5.568, 1.072, 14.284], [1.192, 7.041, 11.787], [9.69, 9.724, 17.485], [7.139, 3.821, 8.501], [4.449, 8.57, 12.063], [9.204, 5.132, 5.538], [2.889, 4.725, 11.166], [6.347, 9.361, 5.876], [3.873, 10.435, 6.278], [2.243, 4.823, 9.661], [9.482, 5.394, 13.317], [7.524, 7.031, 5.795], [8.434, 6.496, 13.842], [10.361, 1.258, 9.055], [2.306, 0.413, 6.42], [2.147, 1.483, 10.58], [7.704, 5.474, 6.133], [7.001, 9.549, 8.976], [0.225, 5.644, 5.926], [2.143, 3.384, 6.19], [7.676, 8.526, 6.356], [5.615, 3.677, 7.972], [6.231, 4.824, 5.726], [2.024, 1.841, 5.687], [4.876, 6.842, 9.849], [8.872, 2.359, 10.795], [0.423, 7.21, 5.47], [0.58, 5.734, 7.52], [1.295, 9.807, 5.755], [1.266, 4.502, 5.361], [0.193, 8.676, 6.195], [5.441, 7.843, 11.006], [8.944, 3.966, 10.609], [8.812, 1.474, 9.433], [9.743, 4.264, 14.413], [6.91, 2.053, 13.959], [4.163, 3.301, 14.9], [4.04, 1.776, 14.534], [8.745, 6.531, 21.583], [2.097, 3.602, 12.063], [6.995, 9.284, 23.357], [5.248, 7.995, 22.977], [1.734, 10.201, 17.668], [1.75, 4.011, 21.393], [5.629, 1.98, 17.962], [3.499, 1.601, 23.416], [7.094, 0.045, 19.436], [3.609, 2.569, 19.423], [-0.061, 6.982, 16.016], [8.751, 2.752, 22.981], [-0.003, 0.167, 21.883], [5.253, 4.003, 21.396], [0.001, 1.601, 23.41], [3.45, -0.128, 19.7], [-0.059, 2.538, 19.447], [7.037, 3.04, 15.335], [8.746, 7.996, 22.976], [8.854, 8.885, 19.191], [3.492, 9.285, 23.351], [6.996, 6.843, 23.404], [6.993, 5.096, 19.587], [1.763, 5.079, 17.871], [0.023, 7.747, 19.424], [3.673, 0.894, 15.842], [6.997, 5.412, 21.877], [0.68, 8.904, 16.197], [4.94, 9.999, 17.635], [9.271, 4.546, 17.497], [5.138, 8.87, 19.266], [1.812, 7.638, 17.61], [1.711, 8.974, 19.328], [3.494, 6.845, 23.403], [3.497, 4.04, 23.349], [5.226, 3.715, 19.316], [8.438, 7.503, 15.513], [-0.007, 9.286, 23.348], [3.495, 5.414, 21.877], [8.844, 3.717, 19.338], [10.228, 1.661, 16.019], [7.001, 1.599, 23.418], [3.498, 0.167, 21.889], [-0.001, 4.042, 23.344], [5.666, 4.515, 15.592], [5.251, 9.254, 21.398], [1.748, 6.533, 21.579], [5.251, 2.749, 22.984], [1.75, 1.281, 21.595], [0.006, -0.153, 19.762], [5.247, 6.527, 21.587], [3.393, 7.79, 19.632], [1.744, 9.257, 21.393], [8.749, 4.006, 21.394], [1.75, 2.753, 22.979], [5.25, 1.278, 21.602], [3.505, 1.084, 17.988], [4.903, 4.788, 17.512], [8.748, 1.282, 21.597], [6.999, 0.164, 21.89], [-0.16, 5.13, 19.754], [8.39, 1.931, 17.928], [3.654, 5.133, 19.768], [1.746, 7.997, 22.972], [6.718, 8.584, 15.161], [3.394, 6.323, 18.19], [-0.004, 5.416, 21.871], [7.002, 4.04, 23.352], [8.741, 9.256, 21.397], [0.081, 1.12, 17.964], [0.059, 6.208, 17.949], [-0.002, 6.846, 23.399], [2.823, 9.489, 13.279], [6.829, 6.443, 18.11], [6.964, 8.025, 19.486], [7.057, 5.888, 16.151], [5.369, 5.506, 13.934], [1.501, 9.934, 14.75], [1.81, 2.183, 17.788], [7.014, 2.634, 19.883], [6.358, 6.869, 11.919], [5.073, 7.394, 17.788], [9.521, 9.125, 14.949], [8.61, 7.345, 17.723], [9.06, 3.264, 15.91], [2.596, 6.206, 11.752], [1.759, 3.595, 19.288], [3.168, 1.345, 13.163], [5.509, 7.537, 13.776], [10.124, 0.513, 14.206], [6.12, 4.771, 11.993], [5.233, 9.866, 15.702]]}, "run_times": ["melt and quench of 2 cells with the learned potential PET-MAD, 64 runs (164 atoms): 2,433 to 5,319 s each on 4 vCPUs (AMD EPYC, Intel Xeon).", "r²SCAN relaxation, 126 runs (164 atoms): 102 to 1,076 s each on 16 vCPUs (AMD EPYC, Intel Xeon).", "HSE06 single point, 4 runs (164 atoms): 652 to 1,494 s each on 16 vCPUs (AMD EPYC, Intel Xeon)."]}